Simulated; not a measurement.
{"defect": "interstitial H", "place": "1.8 Å into the amorphous SiO₂ from interface 1, 4H-SiC(11-20) under SiO₂", "stack": "SiO₂ on 4H-SiC(11-20)", "series": ["interstitial H in a stack of SiO₂ on 4H-SiC(11-20), by its depth at interface 1, 4H-SiC(11-20) under SiO₂"], "model": "The clean cell has 247 atoms and is 10.7 × 10.1 Å in the plane. It repeats 15 Å of 4H-SiC and 11 Å of amorphous SiO₂, with no vacuum. In the plane the 4H-SiC has r²SCAN's lattice constant (a = 3.078 Å). The film is one small, fully bonded network of about 2.2 g/cm³, which stands in for the glass. Interface 1 has seven Si–O, four C–Si and three C–O bonds to the film. Interface 2 has seven Si–O, five C–Si and two C–O bonds to the film. The cell is one of 48 networks that were annealed by switching bonds under a model of springs, with four H atoms on chosen sorts of site. The learned potential PET-MAD relaxed the lowest, and r²SCAN chose among eight for a low energy, a clean gap, a small field in the channel and a usual density. The cell was aged until 47 anneals and pushes with PET-MAD proposed nothing that r²SCAN put 0.01 eV lower. r²SCAN then relaxed its atoms and its period. A real interface has many local structures, and this is only one.", "method": "Plane-wave PAW DFT in our DFT code, with waves that fade out about a cutoff of 510 eV and end at 561, the one k-point (¼, ¼, ¼) and 0.01 eV of Gaussian smearing. The meta-GGA r²SCAN and the screened hybrid HSE06 each relaxed all the atoms, at a fixed lattice. The learned potential PET-MAD, which knows no charge, relaxed 74 starts near this site and proposed 32 forms. Rough neutral single points, and then the relaxed states' orbitals, suggested which charges could be stable with the Fermi level between about -1.6 and 4.7 eV on HSE06's scale below. No charge past ±4 was tried, nor past ±2 in a cell that differs from the clean one only by an O atom or an added H. r²SCAN relaxed the likeliest forms, and some that were built by rule, with the charge +2, +1, 0 or −1. In each charge that it held, it also relaxed any new form among the lowest two that another learned potential found from those forms and 32 or more distortions. That search had two rounds, whose starts and forms are counted together, repeats included. The second had more and other distortions, and handed up to twice as many forms to r²SCAN. HSE06 relaxed the lowest of them and further starts, with the charge +1, 0 or −1. Each charge's lowest state was then solved again, in every functional, with a free spin and a search for lower electronic states. A charge counts only if it stays at the defect. Its periodic images are removed by this study's own solution of Komsa and Pasquarello's model, with a Gaussian charge and a fitted dipole between layers of calculated permittivity, lined up at the far atoms. As a check, HSE06 relaxed each state again in a cell of twice the area, without that search. A layer's band edges are calculated apart, in the same functional on a k-mesh, and lined up by the potential at its inner atoms. They are the bulk material's, and lack a thin layer's confinement, though a monolayer's are those of the lone sheet. A crystal's have r²SCAN's shift from spin–orbit coupling, which nothing else has, and a glass's lie in the tails of its bands. No energy has vibrations or temperature.", "known_errors": "Against 10 measured levels of dangling bonds at Si and SiC under SiO₂, HSE06 was 0.58 eV off on average (28% of the gap). That failed our check, as it did no better between like cases than predicting no change. On Si its +1/0 levels were on average 0.31 eV too low (28%), and its 0/−1 levels 0.13 eV too high (12%). On SiC those of a C adatom over a second-layer C, which may not be the measured centre, were 2.01 eV too high (62%). On the hollow site, which was tried afterwards, its +1/0 level was 0.43 eV too low (13%), and its 0/−1 level 0.92 eV too high (28%). Against 46 measured levels of main-group defects in bulk crystals, placed in the middle of such stacks' channels, HSE06 gave a value for 43, and was 0.13 eV off on average (7% of the gap). That missed our marks, but beat predicting no change between like cases. Against 24 measured levels of transition metals placed likewise, HSE06 was 0.18 eV off on average (13% of the gap). That passed our check. Against 9 measured levels in insulators, which are less surely assigned, HSE06 gave a value for 7, and was 0.54 eV off on average (8% of the insulator's calculated gap), mostly too low. That missed our marks, but beat predicting no change between like cases. Against 36 measured valence offsets at insulators, HSE06 was 0.73 eV off on average (36% of their size), mostly too low. That missed our marks, but beat predicting no change between like cases. HSE06's isotropic hyperfine couplings were a median of 22% from 9 measured ones. That missed our marks, but beat predicting no change between like cases. A 4×4 k-mesh moved r²SCAN's formation energies of seven defects by up to 0.03 eV (about 1%) in a stack on Si that is 12 Å wide, and a Si vacancy's by 0.18 eV (about 5%) in one of 11 Å. The search for forms had one round unless the method says two, and it can miss a lower one, above all in a glass. After one round, a harder search put some charge over 0.1 eV lower in r²SCAN in 18 of 70 random defects, by 0.55 eV on average (19% of those formation energies) and up to 1.3. After two, a third round did so in 8 of 50 others, by 0.47 eV on average (23% of those formation energies) and up to 1.0. A state with fewer than two unpaired electrons had our DFT code's light search for lower electronic states, and its standard one lowered none of 180 such states. In 139 defects, VASP's r²SCAN levels on the same structures differed by 0.02 eV on average (0.8% of the first layer's HSE06 gap).", "notes": ["In HSE06's charge +1 the defect's rebonding has left Si149 short of a bond, about 5 Å away and 1.1 Å into the 4H-SiC from interface 1, 4H-SiC(11-20) under SiO₂. A carrier on such an atom counts as staying at the defect, but the place given and the model of the images don't follow it there. ", "In HSE06's charge +1 one of the stack's own H atoms has left its bond (Si149–H162), which makes another defect. Its energy and levels include that reaction.", "In HSE06's charge 0 and −1 the H is no atom or hydride, but still a proton on an anion, and each electron beyond charge +1 lies on the stack's own atoms beside it.", "The defect may have further levels in its own layer's wider gap, since a charge whose orbital lies in the bands of 4H-SiC can't be kept on it here.", "In charge +1 it lies 3.1 Å into the amorphous SiO₂ from interface 1, 4H-SiC(11-20) under SiO₂."], "conventions": "Edges, levels and orbitals count from each functional's own valence edge of 4H-SiC, where that layer comes nearest to the defect. A formation energy has the Fermi level there, and exchanges atoms with H₂ molecules. Atoms keep their numbers in the clean stack. The near atoms' places count from the defect's centre, with z across the layers. Each is at its periodic image nearest that, so a bond may cross the cell's edge. An IAO charge is an atom's charge in our DFT code's intrinsic atomic orbitals. A distortion includes any shift of whole layers against each other, which so small a cell can exaggerate.", "band_edges_eV": {"HSE06": {"4H-SiC": {"valence": 0.0, "conduction": 3.13}, "amorphous SiO₂": {"valence": -2.37, "conduction": 5.1}}, "HISS": {"4H-SiC": {"valence": 0.0, "conduction": 3.67}, "amorphous SiO₂": {"valence": -2.69, "conduction": 5.85}}, "TASK": {"4H-SiC": {"valence": 0.0, "conduction": 2.96}, "amorphous SiO₂": {"valence": -2.19, "conduction": 6.31}}, "r²SCAN": {"4H-SiC": {"valence": 0.0, "conduction": 2.6}, "amorphous SiO₂": {"valence": -1.96, "conduction": 4.4}}, "G₀W₀ from HSE06, in the bulk crystal, on HSE06's scale, with no like correction to the defect's levels": {"known_error": "G₀W₀'s edges aren't shown to be better than the hybrids'. It has no vertex terms or vibrations, its gap of Si is 1.41 eV, or 26% over the 1.12 measured at room temperature, and a start from r²SCAN made seven crystals' gaps 6 to 15% narrower.", "4H-SiC": {"valence": -0.68, "conduction": 3.01}}}, "lowest held charges as the Fermi level rises through the gap of 4H-SiC": {"HSE06": ["+1", "−1"], "HISS": ["+1", "−1"], "TASK": ["+1", "−1"], "r²SCAN": ["+1", "−1"]}, "charge_transition_levels": [{"charges": "+1/0", "eV": {"HSE06": 2.24, "HISS": 2.46, "TASK": 1.59, "r²SCAN": 1.67}, "against 4H-SiC": {"in the gap": ["HSE06", "HISS", "TASK", "r²SCAN"]}, "in_HSE06": {"both_charges_can_be_the_lowest": false, "mass_weighted_distortion_angstrom_root_u": 3.8, "note": "The two charges differ in their bonds, so the distortion and any relaxation energy include that rebonding, which may have a barrier.", "from the edges of 4H-SiC, eV": {"over_valence": 2.24, "under_conduction": 0.9}, "from the edges of amorphous SiO₂, eV": {"over_valence": 4.61, "under_conduction": 2.87}, "eV in a cell of twice the area": 2.14}}, {"charges": "+1/−1", "eV": {"HSE06": 1.86, "HISS": 2.18, "TASK": 1.38, "r²SCAN": 1.39}, "against 4H-SiC": {"in the gap": ["HSE06", "HISS", "TASK", "r²SCAN"]}, "in_HSE06": {"both_charges_can_be_the_lowest": true, "mass_weighted_distortion_angstrom_root_u": 4.0, "note": "The two charges differ in their bonds, so the distortion and any relaxation energy include that rebonding, which may have a barrier.", "from the edges of 4H-SiC, eV": {"over_valence": 1.86, "under_conduction": 1.28}, "from the edges of amorphous SiO₂, eV": {"over_valence": 4.22, "under_conduction": 3.25}, "eV in a cell of twice the area": 1.82}}, {"charges": "0/−1", "eV": {"HSE06": 1.47, "HISS": 1.91, "TASK": 1.16, "r²SCAN": 1.11}, "against 4H-SiC": {"in the gap": ["HSE06", "HISS", "TASK", "r²SCAN"]}, "in_HSE06": {"both_charges_can_be_the_lowest": false, "mass_weighted_distortion_angstrom_root_u": 1.6, "from the edges of 4H-SiC, eV": {"over_valence": 1.47, "under_conduction": 1.66}, "from the edges of amorphous SiO₂, eV": {"over_valence": 3.84, "under_conduction": 3.63}, "at the fixed atoms of charge 0": {"vertical_level_eV": 2.23, "relaxation_energy_eV": 0.76}, "at the fixed atoms of charge −1": {"vertical_level_eV": 0.81, "relaxation_energy_eV": 0.66}, "eV in a cell of twice the area": 1.51}}], "U = E(q+1) + E(q−1) − 2E(q), in eV, by q": {"0": {"HSE06": -0.76, "HISS": -0.54, "TASK": -0.43, "r²SCAN": -0.56}}, "charge_states": [{"charge": "+1", "formation_energy_eV": {"HSE06": -2.73, "HISS": -3.12, "r²SCAN": -2.32}, "in_HSE06": {"net_spin_moment_mu_B": 0, "atoms": [{"atom": "H248", "bonds_angstrom": {"O205": 0.962}, "iao_charge": 0.41}, {"atom": "C148", "bonds_angstrom": {"H162": 1.097, "Si129": 1.846, "Si157": 1.861, "Si147": 1.872}, "bond_angles_degrees": [106.2, 107.6, 108.5, 109.9, 110.3, 114.0], "iao_charge": -1.05, "iao_charge_in_the_clean_stack": -0.6}, {"atom": "O205", "bonds_angstrom": {"H248": 0.962, "Si189": 1.623}, "bond_angles_degrees": [121.7], "iao_charge": -0.86, "iao_charge_in_the_clean_stack": -0.66}, {"atom": "Si149", "bonds_angstrom": {"C136": 1.75, "C150": 1.815, "C156": 1.82}, "bond_angles_degrees": [108.0, 121.8, 126.3], "iao_charge": 1.18, "iao_charge_in_the_clean_stack": 0.92}, {"atom": "H162", "bonds_angstrom": {"C148": 1.097}, "iao_charge": 0.22, "iao_charge_in_the_clean_stack": -0.08}], "new_bonds_angstrom": {"C148–H162": 1.1, "O205–H248": 0.96}, "broken_bonds_angstrom": {"C148–O205": 3.03, "Si149–H162": 3.32}, "largest_move_of_a_host_atom_angstrom": {"within 5 Å": 2.21, "beyond": 0.45}, "included_correction_for_periodic_images_eV": 0.0, "near_atoms_angstrom": {"O205": [-0.75, -0.64, 0.4], "H248": [-0.29, -0.75, 1.24], "H162": [-0.26, -0.62, -1.7], "Si189": [-2.22, 0.04, 0.33], "O242": [0.0, 1.99, -1.26], "O216": [-2.11, 1.67, 0.19], "C148": [-0.78, -0.94, -2.61], "Si185": [-1.59, 2.39, -1.15], "O197": [-2.98, -0.56, -0.99], "O231": [0.64, -1.03, 3.21], "O210": [-3.07, -0.27, 1.62], "Si157": [-2.49, -0.21, -2.52], "Si145": [1.02, 2.34, -2.48], "O233": [2.82, -0.13, 2.22], "O198": [-0.36, -3.56, -1.23], "O218": [3.52, 1.59, 0.42], "Si147": [-0.87, -2.81, -2.58], "C150": [2.79, 1.51, -2.43], "Si149": [2.8, -0.23, -2.94], "Si129": [0.07, -0.25, -4.11], "C136": [1.79, -0.96, -4.17], "C156": [4.41, -0.94, -2.47]}}, "change of HSE06's formation energy in a cell of twice the area, eV": 0.11, "higher_forms_without_the_electronic_search": {"r²SCAN": [{"eV_higher": 1.75, "net_spin_moment_mu_B": 0, "new_bonds_angstrom": {"O205–H248": 1.01}}, {"eV_higher": 2.41, "net_spin_moment_mu_B": 0, "new_bonds_angstrom": {"O231–H248": 0.99}}, {"eV_higher": 2.73, "net_spin_moment_mu_B": 0, "new_bonds_angstrom": {"O210–H248": 0.98}}, {"eV_higher": 4.25, "net_spin_moment_mu_B": 0, "new_bonds_angstrom": {"Si189–H248": 1.46}, "broken_bonds_angstrom": {"Si189–O205": 2.96}}]}}, {"charge": "0", "formation_energy_eV": {"HSE06": -0.49, "HISS": -0.67, "r²SCAN": -0.65}, "in_HSE06": {"net_spin_moment_mu_B": 1, "atoms": [{"atom": "H248", "bonds_angstrom": {"O205": 0.958}, "iao_charge": 0.42}, {"atom": "C148", "bonds_angstrom": {"Si129": 1.835, "Si157": 1.837, "Si147": 1.852}, "bond_angles_degrees": [113.2, 114.1, 117.4], "iao_charge": -0.86, "iao_charge_in_the_clean_stack": -0.6}, {"atom": "O205", "bonds_angstrom": {"H248": 0.958, "Si189": 1.622}, "bond_angles_degrees": [117.6], "iao_charge": -0.85, "iao_charge_in_the_clean_stack": -0.66}], "new_bonds_angstrom": {"O205–H248": 0.96}, "broken_bonds_angstrom": {"C148–O205": 3.08}, "largest_move_of_a_host_atom_angstrom": {"within 5 Å": 1.41, "beyond": 0.81}, "hirshfeld_spins": {"C148": 0.6}, "hyperfine_couplings_MHz": [{"atom": "C148", "isotope": "C-13", "isotropic": 98.6, "principal_values": [33.5, 33.6, 228.6]}, {"atom": "Si147", "isotope": "Si-29", "isotropic": 32.0, "principal_values": [25.9, 33.4, 36.7]}, {"atom": "Si129", "isotope": "Si-29", "isotropic": 34.2, "principal_values": [33.1, 33.4, 36.0]}, {"atom": "Si157", "isotope": "Si-29", "isotropic": 34.7, "principal_values": [33.7, 34.6, 36.0]}], "localised_orbitals": [{"eV": 2.15, "spin": "down", "filling": 0.0, "share_on_the_near_atoms": 0.67, "largest_shares": {"C148": 0.54}}], "included_correction_for_periodic_images_eV": 0.0, "near_atoms_angstrom": {"H248": [0.0, 0.0, 0.0], "O205": [-0.72, -0.56, 0.3], "Si189": [-2.22, 0.06, 0.24], "O242": [-0.02, 1.97, -1.27], "H162": [1.9, -0.88, -1.47], "O216": [-2.14, 1.69, 0.16], "C148": [-0.89, -0.96, -2.75], "Si185": [-1.61, 2.4, -1.18], "O197": [-3.04, -0.55, -1.03], "O210": [-3.0, -0.36, 1.56], "O231": [0.66, -1.09, 3.26], "Si145": [1.03, 2.34, -2.49], "O233": [2.8, -0.11, 2.22], "Si157": [-2.55, -0.19, -2.56], "Si149": [2.61, -0.37, -2.66], "O198": [-0.37, -3.55, -1.23], "O218": [3.51, 1.6, 0.4], "Si147": [-0.89, -2.81, -2.59], "Si129": [0.09, -0.24, -4.13]}}, "change of HSE06's formation energy in a cell of twice the area, eV": 0.01, "higher_forms_without_the_electronic_search": {"r²SCAN": [{"eV_higher": 2.72, "net_spin_moment_mu_B": 1, "new_bonds_angstrom": {"Si189–H248": 1.46}, "broken_bonds_angstrom": {"Si189–O205": 2.99}}, {"eV_higher": 2.93, "net_spin_moment_mu_B": 1}]}}, {"charge": "−1", "formation_energy_eV": {"HSE06": 0.99, "HISS": 1.25, "r²SCAN": 0.45}, "in_HSE06": {"net_spin_moment_mu_B": 0, "atoms": [{"atom": "H248", "bonds_angstrom": {"O205": 0.977}, "iao_charge": 0.39}, {"atom": "C148", "bonds_angstrom": {"Si129": 1.791, "Si157": 1.798, "Si147": 1.799}, "bond_angles_degrees": [109.5, 111.1, 114.0], "iao_charge": -1.24, "iao_charge_in_the_clean_stack": -0.6}, {"atom": "O205", "bonds_angstrom": {"H248": 0.977, "Si189": 1.614}, "bond_angles_degrees": [111.2], "iao_charge": -0.86, "iao_charge_in_the_clean_stack": -0.66}], "new_bonds_angstrom": {"O205–H248": 0.98}, "broken_bonds_angstrom": {"C148–O205": 2.96}, "largest_move_of_a_host_atom_angstrom": {"within 5 Å": 1.42, "beyond": 0.82}, "localised_orbitals": [{"eV": 1.1, "spin": "both", "filling": 1.0, "share_on_the_near_atoms": 0.76, "largest_shares": {"C148": 0.49}}], "included_correction_for_periodic_images_eV": 0.08, "near_atoms_angstrom": {"H248": [-0.39, -0.77, -0.58], "O205": [-0.77, -0.63, 0.31], "Si189": [-2.24, 0.04, 0.22], "O242": [-0.01, 2.03, -1.26], "H162": [1.95, -0.89, -1.44], "O216": [-2.15, 1.67, 0.15], "C148": [-0.82, -0.94, -2.64], "Si185": [-1.61, 2.39, -1.19], "O197": [-3.09, -0.53, -1.05], "O210": [-3.01, -0.3, 1.57], "O231": [0.66, -1.09, 3.26], "Si145": [1.02, 2.33, -2.49], "Si157": [-2.47, -0.23, -2.56], "O233": [2.83, -0.11, 2.23], "Si149": [2.61, -0.37, -2.66], "O198": [-0.38, -3.57, -1.25], "Si147": [-0.89, -2.73, -2.59], "O218": [3.52, 1.6, 0.4], "Si129": [0.05, -0.28, -4.06]}}, "change of HSE06's formation energy in a cell of twice the area, eV": 0.04, "higher_forms_without_the_electronic_search": {"r²SCAN": [{"eV_higher": 0.24, "net_spin_moment_mu_B": 0, "new_bonds_angstrom": {"O205–H248": 0.96}, "broken_bonds_angstrom": {"C148–O205": 3.09}}, {"eV_higher": 0.72, "net_spin_moment_mu_B": 0, "new_bonds_angstrom": {"C148–H162": 1.09, "O205–H248": 0.96}, "broken_bonds_angstrom": {"C148–O205": 3.19, "Si149–H162": 2.82}}, {"eV_higher": 2.59, "net_spin_moment_mu_B": 0, "new_bonds_angstrom": {"Si179–H248": 1.46}, "broken_bonds_angstrom": {"C146–Si179": 3.32}}, {"eV_higher": 2.82, "net_spin_moment_mu_B": 0, "new_bonds_angstrom": {"Si149–O205": 1.9, "Si189–H248": 1.47}, "broken_bonds_angstrom": {"Si189–O205": 3.5}}, {"eV_higher": 2.87, "net_spin_moment_mu_B": 0, "new_bonds_angstrom": {"Si189–H248": 1.5}}, {"eV_higher": 3.28, "net_spin_moment_mu_B": 0, "new_bonds_angstrom": {"Si189–H248": 1.47}, "broken_bonds_angstrom": {"Si189–O197": 2.9}}, {"eV_higher": 3.4, "net_spin_moment_mu_B": 0, "new_bonds_angstrom": {"Si177–H248": 1.47}}, {"eV_higher": 3.62, "net_spin_moment_mu_B": 0, "new_bonds_angstrom": {"Si172–H248": 1.5}}, {"eV_higher": 3.87, "net_spin_moment_mu_B": 0, "new_bonds_angstrom": {"Si184–H248": 1.5}}, {"eV_higher": 4.42, "net_spin_moment_mu_B": 0, "new_bonds_angstrom": {"Si171–Si177": 2.32, "Si189–O231": 1.7, "O231–H248": 0.96}, "broken_bonds_angstrom": {"Si171–O231": 3.22, "Si177–O231": 3.32}}]}}], "charges_tried_and_not_held": {"r²SCAN": {"+2": "a hole lay in the stack's own filled states, wholly or in part"}}, "agreement_of_the_functionals": {"formation_energies_of_one_sign": "3 of 3"}, "run_times": ["r²SCAN relaxation in our DFT code, 38 runs (247 to 248 atoms): 31 to 799 s each on 16 vCPUs (AMD EPYC, AMD EPYC 9755, Intel Xeon, Intel Xeon 6975P-C).", "search of the defect's forms with the learned potential PET-MAD, 2 runs (248 atoms): 461 to 581 s each on 16 vCPUs (AMD EPYC, Intel Xeon).", "r²SCAN single point with a search for lower states in our DFT code, 5 runs (247 to 248 atoms): 78 to 237 s each on 16 vCPUs (AMD EPYC, AMD EPYC 9755, Intel Xeon).", "r²SCAN rough single points on the proposed forms in our DFT code, 8 runs (248 atoms): 65 to 227 s each on 16 vCPUs (AMD EPYC, Intel Xeon).", "relaxations with a learned potential, and not DFT, 6 runs (248 atoms): 6 to 21 s each on one shared H100.", "HSE06 relaxation in our DFT code, 4 runs (247 to 248 atoms): 183 to 657 s each on 16 vCPUs (AMD EPYC, Intel Xeon, Intel Xeon 6975P-C).", "HSE06 single point with a search for lower states in our DFT code (247 atoms): 29 s on one H200.", "HSE06 single point with a search for lower states in our DFT code, 5 runs (248 atoms): 770 to 3,757 s each on 16 vCPUs (AMD EPYC, Intel Xeon).", "HISS single point with a search for lower states in our DFT code, 3 runs (248 atoms): 823 to 1,744 s each on 16 vCPUs (AMD EPYC, Intel Xeon).", "HISS single point with a search for lower states in our DFT code (247 atoms): 47 s on one H200.", "TASK single point with a search for lower states in our DFT code, 4 runs (247 to 248 atoms): 69 to 385 s each on 16 vCPUs (AMD EPYC, Intel Xeon).", "HSE06 relaxation in our DFT code, 3 runs (494 to 495 atoms): 623 to 1,328 s each on 32 vCPUs (AMD EPYC, Intel Xeon).", "HSE06 relaxation in our DFT code (495 atoms): 54 s on one H100."]}